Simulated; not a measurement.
{"formula": "OsS2", "space_group": "Pa-3", "property": "the gap in a hybrid made for molecules, with unscreened exchange at long range", "method": {"name": "a long-range corrected hybrid, starting from the crystal as relaxed in r²SCAN", "program": "dft", "settings": {"hybrid": "CAM-B3LYP"}, "run_in": "CAM-B3LYP", "as_run": ["The DFT code calculated the crystal as relaxed in r²SCAN, with no atom moved, in CAM-B3LYP, which has 19% exact exchange at short range and 65% at long range, with parameters fitted to molecules."], "in_general": "CAM-B3LYP (Yanai et al., 2004) and LC-ωPBE (Vydrov and Scuseria, 2006) lack a crystal's screening. Spin–orbit coupling and zero-point motion are left out. Allowing for those, in our tests CAM-B3LYP's gaps were 1 to 3 eV too wide in semiconductors and main-group oxides, and LC-ωPBE's 4 to 5, reaching 5 and 7 with partly filled d shells. CAM-B3LYP was within about 1 eV in alkali halides and alkaline-earth fluorides. The DFT code gives the levels and the moments. Our own scripts find the band edges, taking levels between the k-mesh's points from a like hybrid of shorter range."}, "notes": ["The DFT code calculated the crystal as relaxed in r²SCAN, with no atom moved, in CAM-B3LYP, which has 19% exact exchange at short range and 65% at long range, with parameters fitted to molecules."], "values": {"band_gap_by_CAM-B3LYP_in_eV": 3.43}, "structure": {"cell": {"a": 5.638}, "sites": [["Os", "4a", 0, 0, 0], ["S", "8c", 0.385, 0.385, 0.385]], "relaxed_in": "r²SCAN", "starting_structure": "a measured one from the Crystallography Open Database"}, "notes_on_the_results": {"notes": ["Band gap (CAM-B3LYP): 3.43 eV, indirect, from a point near k = (0.45, 0, 0) to Γ. The least direct gap is 3.68 eV, at Γ. r²SCAN's own gap is 0.15 eV, and its least direct gap is 0.44 eV. Here k is in the reciprocal axes of the conventional cell."]}, "run_times": {"this_calculation": ["CAM-B3LYP single point (12 atoms, 5×5×5 k-mesh): 30 s on 16 vCPUs (AMD EPYC).", "The DFT code, double-range-separated hybrid single point with band energies (12 atoms, 5×5×5 k-mesh, bands at 3 k-points): 54 s on 16 vCPUs (AMD EPYC).", "Together these used 22 vCPU-minutes."]}}